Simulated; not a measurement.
{"material": "amorphous SiO₂/largely crystalline HfO₂ with an oxide layer of 75% Ga and 25% La", "family": "dipole layers between amorphous silica and largely crystalline hafnia", "design": {"dopant": "Ga", "codopant": "La", "share": 25}, "added_cations_1e14_per_cm2": {"Ga": 5.44, "La": 1.81}, "method": "Learned potentials made this structure. NEP89 quenched the two films, and PET-MAD relaxed them, and then, with every mass set to 25 u, melted the middle of the stack at 5000 K, held it at 3200 K for 4.5 ps, cooled it to 1400 K in 9 ps and then to 100 K, and relaxed it. r²SCAN at 500 eV (PAW, Γ point, dipole correction) then relaxed it for up to 12 steps, towards 0.12 eV/Å. Atoms tagged 0 stayed where the potentials put them, and those tagged 2 moved as one body. The undoped stacks' and crystalline oxides' values were calculated beforehand in the DFT code, with the same PAW files. A threshold shift is the vacuum step of a blank, which is the same stack with a layer of HfO₂, less this stack's.", "check_against_measurements": "This method missed its check: for six elements, differences between mean shifts were 0.32 V off, where 0.25 was allowed and predicting no change gives 0.44. That supports a large change's direction, and not its size. The other quantities are unchecked. No measured shift was compared for Ga.", "limits": "There is no silicon channel, gate metal or fixed charge, and the layer was put at the interface by hand. The potentials have no explicit long-range electrostatics. PET-MAD's energies favour large dipoles more than r²SCAN's do, so it probably exaggerates differences between layers. The slab's free faces can set its gap. The melt's height is fixed by an assumed volume for each oxide, which the added thickness mostly repeats.", "note": "This is one small glass. Its step scatters from glass to glass by 0.6 to 1.2 V, depending on the layer, so only the mean of many is a prediction. A state's shares are as the DFT code divides it among the atoms, and another division would give other shares.", "zero_of_the_shifts": "The blank only adds HfO₂ to HfO₂, which should shift nothing, yet its vacuum step lies 0.26 ± 0.05 V from that of the stack with no layer, for an unknown cause. So the zero of these shifts is unsure by about that much, and those from the blank were mostly more negative than the measured ones. This layer's mean shift is negative from the blank and positive from the stack with no layer, so the calculation doesn't show which way it moves a threshold.", "threshold_shift_of_all_cells_V": {"mean": -0.151, "standard_error": 0.07, "cells": 128, "mean_from_the_stack_with_no_layer": 0.114}, "r2SCAN": {"vacuum_step_hafnia_less_silica_eV": -1.592, "slab_gap_eV": 3.907, "highest_filled_state_shares": {"O": 0.95, "Si": 0.04, "Hf": 0.0, "Ga": 0.0, "La": 0.02}, "lowest_empty_state_shares": {"O": 0.53, "Si": 0.01, "Hf": 0.3, "Ga": 0.15, "La": 0.01}, "threshold_shift_V": -0.407, "largest_force_left_eV_per_angstrom": 0.095, "dopants": {"Ga": {"effective_coordination_number": 3.94, "oxygen_bond_angstrom": 1.85, "share_of_its_oxygens_on_Si": 0.16, "share_of_its_oxygens_on_Hf": 0.79}, "La": {"effective_coordination_number": 4.85, "oxygen_bond_angstrom": 2.413, "share_of_its_oxygens_on_Si": 0.56, "share_of_its_oxygens_on_Hf": 0.33}}, "Si_O_Si_bridges": 45, "oxygens_on_one_Si": 6, "O_O_bonds": 0}, "HSE06_on_that_structure": {"vacuum_step_hafnia_less_silica_eV": -1.717, "slab_gap_eV": 5.014}, "structure_from_the_learned_potentials": {"cell_angstrom": [10.5, 10.5, 29.0], "elements": "O O O O Si O O Si O O O Si O O Si O O Si O O O O O O O O O O Si O Si O Si O O Si O Si O O O O Si O Si O O Si O O Si Si Si O O Si O O O O O Si Si O Si Si O Si Si Si O O O O O O O O O O O Hf Hf O Hf Hf O O O O O O O O O O O O O Hf O Hf O Hf O O O Hf O O O O Hf O O O O O Hf O Hf O Hf Hf Hf Hf Hf Hf Hf Hf O O O Hf Hf O O Hf O O O Hf O Hf O Ga O O Ga O La O La O O Ga O Ga Ga O O Ga O O", "tags": "10111101010011110011001101001001100010001001010101010111000000010100100111211111222121211122212122222212121112221111221211211111212212222222111211111111111111111111", "positions_angstrom": [[1.313, 2.02, 9.834], [8.316, 8.392, 5.504], [5.816, 1.14, 12.586], [1.435, 0.23, 12.315], [0.577, 3.121, 10.709], [8.905, 4.743, 12.529], [6.318, 6.711, 5.326], [5.847, 2.351, 11.445], [1.421, 1.264, 5.579], [6.112, 9.864, 10.643], [6.534, 1.057, 6.004], [5.37, 5.598, 6.017], [3.693, 9.943, 10.103], [3.91, 5.19, 9.878], [8.712, 8.753, 11.553], [10.241, 2.555, 11.982], [9.181, 1.003, 5.646], [1.27, 0.757, 8.876], [5.859, 9.192, 13.369], [8.04, 10.04, 12.285], [0.269, 9.429, 5.78], [5.67, 9.144, 5.812], [8.12, 7.389, 12.252], [3.361, 7.562, 8.978], [2.613, 5.385, 7.62], [6.584, 5.476, 11.615], [7.86, 4.992, 8.182], [8.038, 2.604, 7.362], [3.45, 4.456, 11.272], [3.978, 0.631, 5.78], [2.709, 4.539, 6.236], [8.946, 6.05, 10.214], [3.506, 8.328, 10.415], [3.137, 3.019, 6.533], [5.168, 0.045, 8.078], [8.206, 8.943, 8.404], [0.953, 9.979, 9.794], [0.126, 0.5, 6.163], [1.202, 4.577, 5.644], [2.591, 0.856, 7.95], [7.418, 2.806, 11.564], [9.595, 8.329, 7.826], [6.825, 8.054, 6.087], [3.384, 5.114, 12.82], [2.78, 1.459, 6.448], [5.439, 1.701, 10.006], [8.992, 4.563, 5.842], [8.119, 5.857, 11.613], [10.44, 6.802, 5.852], [7.347, 10.092, 18.934], [10.389, 5.257, 6.325], [1.109, 9.505, 11.348], [3.793, 6.082, 8.461], [10.266, 8.775, 11.842], [9.816, 3.696, 9.86], [6.422, 10.154, 12.211], [3.939, 5.173, 5.348], [8.042, 10.459, 7.839], [7.034, 8.044, 7.716], [0.086, 0.824, 7.775], [4.993, 6.322, 7.418], [9.786, 8.22, 6.21], [7.77, 4.099, 6.832], [8.36, 8.829, 9.982], [9.235, 4.966, 9.051], [5.078, 0.157, 9.665], [6.305, 4.276, 6.174], [5.329, 0.082, 6.455], [8.779, 3.115, 12.457], [7.97, 1.132, 6.727], [10.423, 5.112, 7.959], [2.166, 8.28, 11.322], [0.935, 0.659, 15.479], [1.962, 5.856, 18.243], [5.745, 7.092, 23.62], [9.955, 6.936, 19.997], [9.716, 1.311, 17.52], [9.735, 3.613, 19.915], [4.661, 5.863, 17.759], [3.162, 9.658, 14.392], [8.507, 1.84, 21.858], [1.787, 8.837, 23.247], [4.374, 0.089, 22.147], [4.319, 2.267, 17.584], [9.621, 3.591, 22.147], [0.43, 5.153, 19.466], [5.786, 5.335, 21.664], [3.136, 2.077, 14.057], [7.219, 8.872, 16.318], [9.928, 5.533, 17.635], [8.187, 7.087, 23.673], [2.935, 0.088, 23.671], [3.258, 5.339, 21.859], [0.792, 3.323, 17.363], [0.494, 7.09, 23.619], [4.553, 3.703, 19.96], [5.745, 3.588, 23.622], [0.537, 8.837, 21.662], [2.935, 3.588, 23.674], [1.787, 5.338, 23.246], [8.186, 0.088, 23.671], [7.039, 8.837, 23.248], [2.428, 8.793, 16.902], [1.787, 1.836, 23.247], [1.867, 0.794, 18.492], [0.535, 5.339, 21.66], [7.148, 5.845, 16.038], [5.819, 9.072, 19.577], [10.198, 9.231, 17.602], [3.258, 1.84, 21.858], [8.509, 8.838, 21.858], [8.507, 5.339, 21.857], [1.304, 5.193, 16.375], [1.874, 3.159, 19.684], [4.844, 8.75, 17.869], [7.299, 0.917, 15.994], [8.186, 3.59, 23.674], [5.785, 1.83, 21.665], [4.932, 3.948, 16.799], [0.535, 1.829, 21.663], [3.512, 1.958, 19.352], [8.684, 3.456, 16.224], [7.038, 1.836, 23.249], [3.223, 7.503, 18.352], [8.361, 10.257, 17.302], [5.698, 5.423, 19.542], [10.402, 2.456, 15.859], [0.117, 8.775, 19.574], [4.372, 3.59, 22.151], [0.277, 1.929, 19.264], [2.935, 7.088, 23.672], [5.786, 8.836, 21.664], [4.475, 0.139, 19.983], [9.624, 0.089, 22.145], [7.038, 5.338, 23.249], [3.258, 8.838, 21.857], [0.495, 3.59, 23.616], [4.373, 7.09, 22.148], [5.745, 0.089, 23.62], [0.494, 0.089, 23.619], [4.672, 7.607, 15.424], [6.156, 7.293, 16.861], [9.969, 0.141, 20.026], [9.624, 7.089, 22.145], [5.802, 3.322, 15.186], [2.834, 8.076, 15.22], [1.859, 4.041, 11.133], [4.614, 3.363, 11.635], [2.755, 3.832, 14.102], [8.687, 2.388, 13.912], [5.288, 10.222, 15.343], [6.77, 7.151, 18.886], [5.44, 6.76, 13.061], [4.451, 7.143, 20.028], [3.241, 4.508, 15.833], [1.268, 10.213, 17.071], [4.64, 7.645, 11.288], [2.113, 0.598, 13.921], [7.413, 2.57, 15.212], [0.922, 3.885, 14.78], [6.74, 4.306, 18.209], [8.232, 4.924, 17.21], [1.981, 8.437, 19.478], [1.632, 6.752, 15.255]]}, "structure_after_r2SCAN": {"cell_angstrom": [10.5, 10.5, 29.0], "elements": "O O O O Si O O Si O O O Si O O Si O O Si O O O O O O O O O O Si O Si O Si O O Si O Si O O O O Si O Si O O Si O O Si Si Si O O Si O O O O O Si Si O Si Si O Si Si Si O O O O O O O O O O O Hf Hf O Hf Hf O O O O O O O O O O O O O Hf O Hf O Hf O O O Hf O O O O Hf O O O O O Hf O Hf O Hf Hf Hf Hf Hf Hf Hf Hf O O O Hf Hf O O Hf O O O Hf O Hf O Ga O O Ga O La O La O O Ga O Ga Ga O O Ga O O", "tags": "10111101010011110011001101001001100010001001010101010111000000010100100111211111222121211122212122222212121112221111221211211111212212222222111211111111111111111111", "positions_angstrom": [[1.253, 2.012, 9.845], [8.316, 8.392, 5.504], [5.886, 1.311, 12.529], [1.257, 0.398, 12.146], [0.572, 3.132, 10.735], [8.915, 4.871, 12.455], [6.318, 6.711, 5.326], [5.835, 2.502, 11.349], [1.421, 1.264, 5.579], [6.211, 10.079, 10.576], [6.534, 1.057, 6.004], [5.37, 5.598, 6.017], [3.739, 9.994, 10.122], [3.935, 5.17, 9.833], [8.75, 8.818, 11.54], [10.203, 2.642, 12.044], [9.181, 1.003, 5.646], [1.27, 0.757, 8.876], [5.793, 9.413, 13.268], [8.106, 10.131, 12.265], [0.269, 9.429, 5.78], [5.67, 9.144, 5.812], [8.117, 7.483, 12.237], [3.344, 7.553, 9.023], [2.613, 5.385, 7.62], [6.554, 5.563, 11.699], [7.86, 4.992, 8.182], [8.038, 2.604, 7.362], [3.444, 4.541, 11.248], [3.978, 0.631, 5.78], [2.709, 4.539, 6.236], [8.893, 6.094, 10.166], [3.569, 8.374, 10.428], [3.137, 3.019, 6.533], [5.168, 0.045, 8.078], [8.206, 8.943, 8.404], [1.017, 9.927, 9.731], [0.126, 0.5, 6.163], [1.202, 4.577, 5.644], [2.591, 0.856, 7.95], [7.419, 2.936, 11.383], [9.595, 8.329, 7.826], [6.825, 8.054, 6.087], [3.322, 5.393, 12.663], [2.78, 1.459, 6.448], [5.327, 1.834, 9.954], [8.992, 4.563, 5.842], [8.077, 5.971, 11.576], [10.44, 6.802, 5.852], [6.872, 10.875, 18.718], [10.389, 5.257, 6.325], [1.129, 9.549, 11.311], [3.793, 6.082, 8.461], [10.309, 8.761, 11.789], [9.812, 3.723, 9.898], [6.497, 10.297, 12.146], [3.939, 5.173, 5.348], [8.042, 10.459, 7.839], [7.034, 8.044, 7.716], [0.086, 0.824, 7.775], [4.993, 6.322, 7.418], [9.786, 8.22, 6.21], [7.77, 4.099, 6.832], [8.361, 8.864, 9.982], [9.235, 4.966, 9.051], [5.074, 0.257, 9.642], [6.305, 4.276, 6.174], [5.329, 0.082, 6.455], [8.713, 3.266, 12.359], [7.97, 1.132, 6.727], [10.423, 5.112, 7.959], [2.268, 8.402, 11.413], [0.535, 1.333, 15.192], [1.533, 6.577, 17.916], [5.276, 7.963, 23.312], [9.473, 7.811, 19.681], [9.206, 2.132, 17.201], [9.307, 4.476, 19.606], [4.248, 6.623, 17.496], [2.858, 10.278, 14.215], [8.038, 2.712, 21.55], [1.318, 9.709, 22.938], [3.904, 0.96, 21.839], [3.928, 3.06, 17.304], [9.152, 4.462, 21.839], [-0.057, 6.042, 19.139], [5.316, 6.206, 21.356], [2.85, 2.553, 13.875], [6.796, 9.694, 16.06], [9.507, 6.348, 17.308], [7.718, 7.958, 23.364], [2.466, 0.96, 23.363], [2.789, 6.21, 21.55], [0.314, 4.066, 17.076], [0.025, 7.962, 23.31], [4.123, 4.546, 19.651], [5.276, 4.459, 23.314], [0.068, 9.708, 21.353], [2.466, 4.459, 23.366], [1.318, 6.209, 22.938], [7.717, 0.959, 23.362], [6.57, 9.708, 22.939], [1.905, 9.397, 16.577], [1.318, 2.707, 22.938], [1.41, 1.561, 18.167], [0.066, 6.21, 21.352], [6.758, 6.712, 15.675], [5.288, 9.906, 19.277], [9.728, 10.058, 17.323], [2.789, 2.711, 21.55], [8.04, 9.709, 21.549], [8.038, 6.211, 21.548], [0.902, 5.862, 16.058], [1.452, 3.944, 19.361], [4.366, 9.522, 17.544], [6.695, 1.789, 15.914], [7.717, 4.461, 23.366], [5.316, 2.702, 21.356], [4.591, 4.718, 16.556], [0.066, 2.701, 21.354], [3.079, 2.798, 19.05], [8.333, 4.339, 15.771], [6.569, 2.708, 22.94], [2.764, 8.231, 18.039], [7.859, 11.08, 17.084], [5.302, 6.253, 19.249], [9.983, 3.119, 15.547], [-0.312, 9.635, 19.282], [3.903, 4.461, 21.842], [-0.166, 2.781, 18.911], [2.466, 7.959, 23.364], [5.317, 9.707, 21.356], [3.999, 0.975, 19.682], [9.154, 0.96, 21.837], [6.569, 6.209, 22.94], [2.789, 9.71, 21.549], [0.026, 4.462, 23.308], [3.904, 7.962, 21.839], [5.276, 0.961, 23.312], [0.025, 0.96, 23.31], [4.268, 8.175, 15.184], [5.744, 8.104, 16.607], [9.515, 1.006, 19.716], [9.154, 7.96, 21.837], [5.486, 4.243, 14.87], [2.474, 8.66, 14.923], [1.867, 4.035, 11.139], [4.617, 3.484, 11.682], [2.467, 4.314, 13.959], [8.412, 2.69, 13.864], [4.961, 10.925, 14.866], [6.337, 7.964, 18.606], [5.424, 6.913, 13.142], [4.014, 7.975, 19.726], [2.87, 5.178, 15.609], [0.868, 10.9, 16.781], [4.77, 7.735, 11.225], [1.731, 1.14, 13.699], [7.026, 3.318, 14.982], [0.631, 4.457, 14.499], [6.366, 5.14, 17.882], [7.836, 5.743, 16.828], [1.532, 9.182, 19.169], [1.252, 7.361, 14.879]]}, "run_times": ["melt and quench of 2 cells with the learned potential PET-MAD, 64 runs (164 atoms): 2,254 to 5,695 s each on 4 vCPUs (AMD EPYC, Intel Xeon).", "r²SCAN relaxation, 128 runs (164 atoms): 129 to 1,368 s each on 16 vCPUs (AMD EPYC, Intel Xeon).", "HSE06 single point, 4 runs (164 atoms): 398 to 776 s each on 16 vCPUs (AMD EPYC)."]}